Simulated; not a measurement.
{"material": "amorphous HfO₂", "defect": "Ga in place of Hf", "method": "These results are calculated by density functional theory, in the hybrid HSE06 unless a key names another functional. The film is modelled by 6 periodic cells, with no surface, which were chosen from 12 for a low energy and a wide gap. First the learned potential PET-MAD-S 1.6 quenched them from the melt at about 70 K/ps, with springs to keep hot anions from pairing. r²SCAN then aged each by keeping whichever of over 100 local disturbances lowered it, and r²SCAN+rVV10 relaxed it to zero stress. Plain r²SCAN then relaxed its atoms once more. Each site is a random Hf atom of a cell. The film only relaxes about the defect, and isn't melted or annealed with it, so an impurity that was there during growth may be bonded otherwise. Our plane-wave PAW DFT code relaxed each charge at fixed volume and spin, first in r²SCAN (500 eV) from distorted starts and from the neighbouring charges' structures, and then in HSE06 (450 eV) from the best of those, at Γ. Spin–orbit coupling and zero-point motion are left out. Charged cells have Kumagai and Oba's correction, and vertical levels that of Gake et al., both in our own code, with the film's dielectric constants from perturbation theory in r²SCAN, at Γ in one to three of its cells.", "known_error": "In our tests, mostly on vacancies, H and main-group guests in oxides and nitrides, a site's thermodynamic level in HSE06 moved by 0.05 eV in VASP at the same structures (root mean square), by 0.2 in a cell four times as large, and by 0.2 with 60% more starts, which moved a mean of six sites by 0.1. Most hardly moved, and a few by 1 eV or more. Those starts moved HSE06's vertical levels by 0.4 eV, and formation energies in both HSE06 and r²SCAN by 0.2, apart from two sites in Si₃N₄. Where we compared them, HSE06's gaps of such cells lay from about 1.5 eV under measured ones (SiO₂ and AlN) to about 1 over (Nb₂O₅), so whether a level near an edge is in a real film's gap isn't settled.", "check_against_measurements": "In HSE06, eleven vertical levels in amorphous oxides were 0.9 eV from measured absorption, photoemission and detrapping energies (root mean square), which misses our bar of 0.6, though an absorption also has the attraction that these leave out. The error in a change was 1.2 eV, against 2.1 for predicting none. HSE06's thermodynamic levels in two silicate glasses failed against redox potentials in melts: under 80% of pairs were in order, and changes were worse than predicting none. A melt compensates each charge and these cells don't, and the errors follow the defect's charge, by about 1 eV for each unit.", "definitions": "A level is the Fermi level at which two relaxed charges are equal in energy, whatever barrier lies between them. A vertical level keeps the atoms of its first charge, and has no attraction between electron and hole. Each method's edges are its own highest filled and lowest empty levels of the same cell with nothing added. They can be tail states, and they and the film's own traps can lie on the miscoordinated atoms that a fast quench leaves. U is the level at which a charge gains an electron less that at which it loses one. It is given only at sites where every carrier is on or beside the defect, and the spin on the Ga changes in both steps with no bond between anions made or broken, so its mean needn't be the difference of the mean levels. A carrier counts as spread if under about half of it lies in a sphere of 15 atoms' volume. So small a cell can't hold a shallow, hydrogen-like state. A state with no unpaired electron is spin-restricted. Each method has its own state of each charge, which is the lowest that it found, except that one with a spread carrier has to be 0.7 eV lower to count, and one with a carrier trapped elsewhere 0.5 eV. Charges that weren't tried can be lower, as the film itself can trap further carriers. A bond is any contact within 0.45 Å of the covalent radii's sum that no third atom bridges at over 80°. Formation energies have the Fermi level at the method's own valence edge, and exchange atoms with α-Ga and hcp Hf. They leave out what the glass itself gained, where undoing the defect shows a gain. If the Ga held all the change, its formal valence would be the charge plus 4.", "charges_tried": ["0", "−1", "−2", "−3"], "sites": 6, "levels": [{"charges": "0/−1", "above_valence_edge_in_hse06_ev": {"mean": 1.05, "standard_deviation": 0.13, "sites": 6}, "below_conduction_edge_in_hse06_ev": {"mean": 4.57, "standard_deviation": 0.13, "sites": 6}, "above_valence_edge_by_site_in_hse06_ev": [1.22, 0.93, 0.97, 1.02, 1.19, 0.95], "above_valence_edge_in_r2scan_ev": {"mean": 0.39, "standard_deviation": 0.12, "sites": 6}, "notes_on_hse06": ["At all 6 sites the spin changes on the atoms beside the Ga, and hardly on the Ga itself."]}, {"charges": "−1/−2", "above_valence_edge_in_hse06_ev": {"mean": 5.17, "standard_deviation": 0.29, "sites": 6}, "below_conduction_edge_in_hse06_ev": {"mean": 0.45, "standard_deviation": 0.23, "sites": 6}, "above_valence_edge_by_site_in_hse06_ev": [5.37, 4.8, 5.63, 5.11, 4.97, 5.14], "above_valence_edge_where_all_carriers_are_on_or_beside_the_defect_in_hse06_ev": {"mean": 5.18, "standard_deviation": 0.33, "sites": 5}, "above_valence_edge_in_r2scan_ev": {"mean": 4.32, "standard_deviation": 0.28, "sites": 6}, "notes_on_hse06": ["At 1 of the 6 sites a carrier lies mainly on the film's atoms beyond the defect's first neighbours at charge −2, in a trap that the film has anyway or that the defect made."]}, {"charges": "−2/−3", "above_valence_edge_in_hse06_ev": {"mean": 3.88, "standard_deviation": 0.39, "sites": 6}, "below_conduction_edge_in_hse06_ev": {"mean": 1.74, "standard_deviation": 0.4, "sites": 6}, "above_valence_edge_by_site_in_hse06_ev": [3.44, 4.11, 4.2, 4.07, 4.13, 3.34], "above_valence_edge_where_all_carriers_are_on_or_beside_the_defect_in_hse06_ev": {"mean": 3.84, "standard_deviation": 0.42, "sites": 5}, "above_valence_edge_in_r2scan_ev": {"mean": 3.11, "standard_deviation": 0.4, "sites": 6}, "notes_on_hse06": ["At 1 of the 6 sites a carrier lies mainly on the film's atoms beyond the defect's first neighbours at charge −2, in a trap that the film has anyway or that the defect made."]}, {"charges": "−1/−3", "above_valence_edge_in_hse06_ev": {"mean": 4.52, "standard_deviation": 0.23, "sites": 6}, "below_conduction_edge_in_hse06_ev": {"mean": 1.09, "standard_deviation": 0.2, "sites": 6}, "above_valence_edge_by_site_in_hse06_ev": [4.4, 4.46, 4.91, 4.59, 4.55, 4.24], "above_valence_edge_in_r2scan_ev": {"mean": 3.71, "standard_deviation": 0.22, "sites": 6}}], "vertical_levels": [{"from_charge": "0", "to_charge": "−1", "above_valence_edge_in_hse06_ev": {"mean": 2.82, "standard_deviation": 0.23, "sites": 6}, "below_conduction_edge_in_hse06_ev": {"mean": 2.8, "standard_deviation": 0.33, "sites": 6}, "above_valence_edge_by_site_in_hse06_ev": [2.69, 3.14, 2.48, 2.94, 2.89, 2.78]}, {"from_charge": "−1", "to_charge": "0", "above_valence_edge_in_hse06_ev": {"mean": 0.04, "sites": 1}, "below_conduction_edge_in_hse06_ev": {"mean": 5.68, "sites": 1}, "above_valence_edge_by_site_in_hse06_ev": [null, null, null, null, 0.04, null], "notes_on_hse06": ["At 5 of the 6 sites there is no value, as a carrier lay away from the defect, the orbital nearest the gap wasn't the defect's, the changed state wasn't found on it, or a calculation failed. The mean leaves such sites out."]}, {"from_charge": "−2", "to_charge": "−1", "above_valence_edge_in_hse06_ev": {"mean": 2.98, "standard_deviation": 0.51, "sites": 5}, "below_conduction_edge_in_hse06_ev": {"mean": 2.65, "standard_deviation": 0.51, "sites": 5}, "above_valence_edge_by_site_in_hse06_ev": [2.41, 3.23, 3.72, null, 2.93, 2.64], "notes_on_hse06": ["At 1 of the 6 sites there is no value, as a carrier lay away from the defect, the orbital nearest the gap wasn't the defect's, the changed state wasn't found on it, or a calculation failed. The mean leaves such sites out."]}, {"from_charge": "−2", "to_charge": "−3", "above_valence_edge_in_hse06_ev": {"mean": 5.46, "standard_deviation": 0.43, "sites": 5}, "below_conduction_edge_in_hse06_ev": {"mean": 0.17, "standard_deviation": 0.39, "sites": 5}, "above_valence_edge_by_site_in_hse06_ev": [4.97, 5.48, 6.12, null, 5.5, 5.23], "notes_on_hse06": ["At 2 of the 6 sites it lies within the conduction band.", "At 1 of the 6 sites there is no value, as a carrier lay away from the defect, the orbital nearest the gap wasn't the defect's, the changed state wasn't found on it, or a calculation failed. The mean leaves such sites out."]}, {"from_charge": "−3", "to_charge": "−2", "above_valence_edge_in_hse06_ev": {"mean": 2.2, "standard_deviation": 0.46, "sites": 6}, "below_conduction_edge_in_hse06_ev": {"mean": 3.42, "standard_deviation": 0.51, "sites": 6}, "above_valence_edge_by_site_in_hse06_ev": [2.04, 2.78, 2.0, 2.1, 2.69, 1.56]}], "u_by_charge_in_hse06_ev": {"−2": {"mean": -1.34, "standard_deviation": 0.56, "sites": 5}}, "states_in_hse06": [{"charge": "0", "sites_by_where_its_carriers_lie": {"on or beside the defect": 6}, "sites_where_it_is_the_lowest_of_the_charges_tried_somewhere_in_the_gap": 6, "sites_by_unpaired_electrons": {"1": 6}, "sites_by_element_with_most_spin": {"O": 6}, "spin_on_the_added_Ga_where_the_state_has_unpaired_electrons": {"mean": -0.01, "standard_deviation": 0.0, "sites": 6}, "bonds_of_the_added_Ga": {"O": {"mean_number": 5.3, "mean_length_angstrom": 1.98}}, "formation_energy_in_r2scan_ev": {"mean": 7.35, "standard_deviation": 0.14, "sites": 6}}, {"charge": "−1", "sites_where_it_is_the_lowest_of_the_charges_tried_somewhere_in_the_gap": 6, "sites_by_unpaired_electrons": {"0": 6}, "bonds_of_the_added_Ga": {"O": {"mean_number": 5.3, "mean_length_angstrom": 1.98}}, "formation_energy_in_r2scan_ev": {"mean": 7.74, "standard_deviation": 0.18, "sites": 6}}, {"charge": "−2", "sites_by_where_its_carriers_lie": {"on or beside the defect": 5, "some trapped elsewhere in the film": 1}, "sites_where_it_is_the_lowest_of_the_charges_tried_somewhere_in_the_gap": 0, "sites_by_unpaired_electrons": {"1": 6}, "sites_by_element_with_most_spin": {"Ga": 5, "Hf": 1}, "the_guests_spin_and_bonds_are_of": "the 5 of these sites with no carrier elsewhere", "spin_on_the_added_Ga_where_the_state_has_unpaired_electrons": {"mean": 0.47, "standard_deviation": 0.04, "sites": 5}, "bonds_of_the_added_Ga": {"O": {"mean_number": 4.0, "mean_length_angstrom": 2.03}, "Hf": {"mean_number": 0.2, "mean_length_angstrom": 3.4}}, "formation_energy_in_r2scan_ev": {"mean": 12.06, "standard_deviation": 0.29, "sites": 6}}, {"charge": "−3", "sites_by_where_its_carriers_lie": {"on or beside the defect": 6}, "sites_where_it_is_the_lowest_of_the_charges_tried_somewhere_in_the_gap": 6, "sites_by_unpaired_electrons": {"0": 6}, "bonds_of_the_added_Ga": {"O": {"mean_number": 2.7, "mean_length_angstrom": 2.03}, "Hf": {"mean_number": 1.2, "mean_length_angstrom": 2.93}}, "formation_energy_in_r2scan_ev": {"mean": 15.17, "standard_deviation": 0.31, "sites": 6}}], "film": {"cells": 6, "atoms_in_a_cell": {"Hf": 36, "O": 72}, "atoms_of_all_its_cells_by_number_of_bonds_in_r2scan": {"Hf": {"5": 4, "6": 77, "7": 113, "8": 20, "9": 2}, "O": {"2": 9, "3": 265, "4": 152, "5": 6}}, "density_in_r2scan_rvv10_g_per_cm3": 9.64, "static_dielectric_constant_in_r2scan": 19.14, "electronic_dielectric_constant_in_r2scan": 4.52, "gap_in_hse06_ev": 5.62, "gap_in_r2scan_ev": 4.49, "cells_found_to_trap_one_hole_stably_with_nothing_added_in_hse06": "6 of 6", "level_of_that_hole_above_valence_edge_in_hse06_ev": {"mean": 1.0, "standard_deviation": 0.14, "sites": 6}, "cells_found_to_trap_one_electron_stably_with_nothing_added_in_hse06": "5 of 5", "level_of_that_electron_above_valence_edge_in_hse06_ev": {"mean": 5.04, "standard_deviation": 0.13, "sites": 5}}, "run_times": ["a batch of r²SCAN relaxations in our DFT code, 116 runs (108 atoms): 16 to 1,087 s each on 16 vCPUs (AMD EPYC).", "a batch of HSE06 relaxations in our DFT code, 40 runs (108 atoms): 54 to 1,738 s each on 16 vCPUs (AMD EPYC).", "a batch of HSE06 single points in our DFT code, 6 runs (108 atoms): 245 to 415 s each on 16 vCPUs (AMD EPYC)."]}